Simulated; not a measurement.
{"formula": "C13H12N2O3", "space_group": "P-1", "property": "orbital make-up of the electronic states", "method": {"name": "r²SCAN+rVV10, with Löwdin's projections of the states", "program": "our DFT code", "known_error": "In our tests on 61 crystals, our DFT code and VASP agreed within 0.05 eV on a centre and 1 point on a share nine times in ten, but another choice of orbitals often changes a share by 10 to 60% of itself, and typically moves a centre by 0.1 eV, or by 0.3 for an early metal's d and 0.7 for a metal's p."}, "notes": ["Our DFT code projects the states on free atoms' orbitals, made orthogonal by Löwdin's method, and our own script averages over energy, so counts and shares are approximate.", "A shell's centre is the mean energy of the middle 80% of its filled states, over all its element's atoms, and its marks are the means around their 10% and 90% points. Its count includes its share of the bonds, so a formally empty shell has one too.", "What a shell has below the lowest energy that is counted, as in the 2s bands of N, O and F, is left out, so its count can be short.", "Energies are from the valence-band top, and states are counted down to −12 eV. A shell may have gaps between its marks, so its centre is a mean and needn't be a level. Weight in a distant band can pull a mark far out, and the centre too.", "The shares of the highest filled and the lowest empty state are means over any states that are degenerate with them. Those within 0.3 eV can differ, since a flatter band nearby can outweigh that state.", "The rest of the states lies in shells that aren't named, such as most elements' outer s, or in no orbital, as between the atoms.", "The remaining notes are on the crystal's structure and ground state.", "In a crystal of molecules, the gap in r²SCAN+rVV10 was typically 35 to 45% narrower than by G₀W₀ in our tests."], "structure": {"cell": {"a": 7.004, "b": 7.315, "c": 11.582, "alpha": 93.44, "beta": 94.71, "gamma": 114.69}, "sites": [["C", "2i", 0.0032, 0.1991, 0.1065], ["C", "2i", 0.0464, 0.3355, 0.8923], ["C", "2i", 0.1561, 0.774, 0.0796], ["C", "2i", 0.1759, 0.8407, 0.9694], ["C", "2i", 0.1943, 0.7829, 0.4042], ["C", "2i", 0.2007, 0.3069, 0.0687], ["C", "2i", 0.2074, 0.5987, 0.4029], ["C", "2i", 0.2397, 0.9086, 0.5072], ["C", "2i", 0.2712, 0.5408, 0.5062], ["C", "2i", 0.3021, 0.851, 0.6108], ["C", "2i", 0.3197, 0.1422, 0.7196], ["C", "2i", 0.3183, 0.6667, 0.6081], ["C", "2i", 0.4177, 0.3032, 0.2449], ["H", "2i", -0.0068, 0.1499, 0.1924], ["H", "2i", 0.0728, 0.3966, 0.809], ["H", "2i", 0.1525, 0.8352, 0.3248], ["H", "2i", 0.1551, 0.1081, 0.689], ["H", "2i", 0.1675, 0.4986, 0.3231], ["H", "2i", 0.2318, 0.0528, 0.5044], ["H", "2i", 0.2928, 0.8046, 0.1418], ["H", "2i", 0.3301, 0.9221, 0.9407], ["H", "2i", 0.2832, 0.3981, 0.5075], ["H", "2i", 0.3548, 0.2042, 0.8106], ["H", "2i", 0.4255, 0.251, 0.6671], ["H", "2i", 0.4735, 0.5536, 0.9003], ["O", "2i", 0.2812, 0.1965, 0.2999], ["O", "2i", 0.3522, 0.9623, 0.7158], ["O", "2i", 0.372, 0.6054, 0.713], ["N", "2i", 0.2219, 0.3755, 0.9638], ["N", "2i", 0.3928, 0.3564, 0.1361]], "relaxed_in": "r²SCAN+rVV10", "starting_structure": "a measured one from the Crystallography Open Database"}, "values": {"filled_shells": {"C 2p": {"electrons_per_atom": 2.6, "centre_eV": -5.15, "lower_mark_eV": -9.4, "upper_mark_eV": -1.2}, "H 1s": {"electrons_per_atom": 0.7, "centre_eV": -5.98, "lower_mark_eV": -9.8, "upper_mark_eV": -3.2}, "O 2p": {"electrons_per_atom": 4.3, "centre_eV": -4.54, "lower_mark_eV": -8.3, "upper_mark_eV": -1.5}, "N 2p": {"electrons_per_atom": 3.5, "centre_eV": -4.94, "lower_mark_eV": -9.8, "upper_mark_eV": -1.2}}, "shares_within_0.3_eV_of_the_valence_band_top_percent": {"C 2p": 72, "O 2p": 24, "H 1s": 3, "the rest": 2}, "shares_within_0.3_eV_of_the_conduction_band_bottom_percent": {"C 2p": 68, "N 2p": 24, "H 1s": 1, "O 2p": 1, "the rest": 6}, "shares_of_the_highest_filled_state_percent": {"C 2p": 74, "O 2p": 21, "H 1s": 2, "the rest": 2}, "shares_of_the_lowest_empty_state_percent": {"C 2p": 69, "N 2p": 21, "H 1s": 1, "the rest": 9}}, "ground_state": {"method": "r²SCAN+rVV10", "program": "our DFT code", "energy_above_hull_meV_per_atom": 219, "magnetic_order": "none"}, "notes_on_the_results": {"notes": ["The remaining notes are on the crystal's structure and ground state.", "Its volume ends 7% smaller than in the measured structure from which it began. The calculation leaves out thermal and zero-point expansion."]}, "run_times": {"this_property": ["Our DFT code, r²SCAN+rVV10 single point with density of states (60 atoms, 48 k-points, 405-point k-mesh for the density of states): 3.5 min on 16 vCPUs (Intel Xeon)."]}}